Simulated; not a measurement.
{"formula": "Li2PO2N", "space_group": "Cmc2_1", "property": "large polarons", "method": {"name": "r²SCAN, by Fröhlich's model and Feynman's solution of it, from the band masses, the Born charges and the vibrations at Γ", "program": "dft", "known_error": "In our tests on six simple semiconductors and halides, the electrons' coupling lay within 20% of the value that follows from measurements in five (listed by Devreese, arXiv:cond-mat/0004497) and was half of it in CuCl (whose measured phonon we took from memory), and holes, edges of d or f bands and compounds of Pb, Bi or Po weren't tested."}, "notes": ["Masses are in electron masses, at the polar phonons' energy from each band edge, and α is the Fröhlich coupling. The model leaves out short-range forces, which can trap a carrier whatever its α.", "Here k is in the reciprocal vectors of the cell that is given.", "The remaining notes are on the crystal's structure and ground state.", "The gap in r²SCAN is typically 20 to 30% too narrow, by our tests."], "structure": {"cell": {"a": 9.012, "b": 5.384, "c": 4.701}, "sites": [["Li", "8b", 0.1663, 0.1585, 0], ["P", "4a", 0, 0.3448, 0.498], ["O", "8b", 0.1397, 0.1931, 0.4158], ["N", "4a", 0, 0.385, 0.8423]], "relaxed_in": "r²SCAN", "starting_structure": "a calculated one from the Materials Project"}, "values": {"electron_frohlich_coupling": 1.74, "electron_polaron_binding_meV": 178, "electron_polaron_mass_m_e": 0.83, "hole_frohlich_coupling": 6.11, "hole_polaron_binding_meV": null, "hole_polaron_mass_m_e": null, "mean_longitudinal_polar_phonon_meV": 100}, "ground_state": {"method": "r²SCAN", "program": "dft", "energy_above_hull_meV_per_atom": 0, "magnetic_order": "none"}, "notes_on_the_results": {"notes": ["ε∞ is 2.85 and ε₀ is 6.29, and 1/ε∞ − 1/ε₀, as a mean over directions, is 0.190. The longitudinal polar modes that screen most lie between 64 and 147 meV.", "Electrons, at Γ: the conductivity mass is 0.60, and α uses ⟨√m⟩² = 0.60. Summed over the polar modes, α is 1.74, and with a mean phonon of 100 meV the length √(ħ/2mω) is 8.0 Å. The polaron is bound by 178 meV, and its mass is 0.83.", "Holes, at a point near k = (0, 0, 0.29): the conductivity mass is 6.9, and α uses ⟨√m⟩² = 7.3. Summed over the polar modes, α is 6.11, and with a mean phonon of 100 meV the length √(ħ/2mω) is 2.3 Å. The polaron is bound by 685 meV, and its mass is 54. The polaron's binding and mass count as no value, since so strongly coupled a carrier may well trap itself and hop, which a large polaron's model doesn't describe. At 0.70 Å⁻¹ from this edge the band is still within 0.05 eV of it, where even the heaviest fitted mass would put it 0.19 eV away. So the band is flatter along that way than the model takes it to be, or has another valley there, and these carriers' values are rough."]}, "run_times": {"this_property": ["r²SCAN DFPT Γ-point phonons, permittivity and Born charges with their ground state (12 atoms, 96 k-points, further k-points of its own for the field's response): 19 s on 16 vCPUs (AMD EPYC).", "r²SCAN single point with band energies, 2 runs (12 atoms, 96 k-points): 10 s (bands at 56 k-points) and 16 s (bands at 105 k-points) on 4 vCPUs (AMD EPYC).", "Together these used 6.8 vCPU-minutes."]}}